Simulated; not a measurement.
{"material": "amorphous SiO₂/largely crystalline HfO₂ with an oxide layer of 75% C and 25% Dy", "family": "dipole layers between amorphous silica and largely crystalline hafnia", "design": {"dopant": "Dy", "codopant": "C", "share": 75}, "added_cations_1e14_per_cm2": {"C": 5.44, "Dy": 1.81}, "method": "Learned potentials made this structure. NEP89 quenched the two films, and PET-MAD relaxed them, and then, with every mass set to 25 u, melted the middle of the stack at 5000 K, held it at 3200 K for 4.5 ps, cooled it to 1400 K in 9 ps and then to 100 K, and relaxed it. r²SCAN in our DFT code at 500 eV (PAW, Γ point, dipole correction) then relaxed it for up to 12 steps, towards 0.12 eV/Å. Atoms tagged 0 stayed where the potentials put them, and those tagged 2 moved as one body. The undoped stacks' and crystalline oxides' values were calculated beforehand in our DFT code, with the same PAW files. A threshold shift is the vacuum step of a blank, which is the same stack with a layer of HfO₂, less this stack's. The learned potential is poor for open 4f shells, so it melted Y in place of Dy, and only the DFT relaxation tells the two apart. There Dy is trivalent, with its 4f electrons held in the core, so their levels are left out of the gap. In trials with C alone, no chain of bonds joined the silica to the hafnia in 12 of 16 cells. The shift of such a cell is that of two separate faces with the oxide between them, and not of a bonded gate stack. About half of the carbon was free CO₂.", "check_against_measurements": "This method missed its check: for six elements, differences between mean shifts were 0.32 V off, where 0.25 was allowed and predicting no change gives 0.44. That supports a large change's direction, and not its size. The other quantities are unchecked. No measured shift was compared for C. Measured with Dy alone, in other stacks: about −0.25 V from a 1 nm cap, of which an unknown share reached the interface (Van Elshocht et al., Journal of Vacuum Science and Technology B 27, 209, 2009).", "limits": "There is no silicon channel, gate metal or fixed charge, and the layer was put at the interface by hand. The potentials have no explicit long-range electrostatics. PET-MAD's energies favour large dipoles more than r²SCAN's do, so it probably exaggerates differences between layers. The slab's free faces can set its gap. The melt's height is fixed by an assumed volume for each oxide, which the added thickness mostly repeats.", "note": "This is one small glass. Its step scatters from glass to glass by 0.6 to 1.2 V, depending on the layer, so only the mean of many is a prediction. A state's shares are as our DFT code divides it among the atoms, and another division would give other shares.", "caution": "Some of these results are doubtful; see the notes after them.", "zero_of_the_shifts": "The blank only adds HfO₂ to HfO₂, which should shift nothing, yet its vacuum step lies 0.26 ± 0.05 V from that of the stack with no layer, for an unknown cause. So the zero of these shifts is unsure by about that much, and those from the blank were mostly more negative than the measured ones.", "r2SCAN": {"vacuum_step_hafnia_less_silica_eV": -1.399, "slab_gap_eV": 4.059, "highest_filled_state_shares": {"Si": 0.0, "O": 0.96, "Hf": 0.01, "C": 0.03, "Dy": 0.01}, "lowest_empty_state_shares": {"Si": 0.0, "O": 0.39, "Hf": 0.61, "C": 0.0, "Dy": 0.0}, "threshold_shift_V": 0.026, "largest_force_left_eV_per_angstrom": 0.674, "dopants": {"C": {"effective_coordination_number": 2.45, "oxygen_bond_angstrom": 1.221, "share_of_its_oxygens_on_Si": 0.0, "share_of_its_oxygens_on_Hf": 0.53}, "Dy": {"effective_coordination_number": 4.77, "oxygen_bond_angstrom": 2.234, "share_of_its_oxygens_on_Si": 0.22, "share_of_its_oxygens_on_Hf": 0.56}}, "Si_O_Si_bridges": 47, "oxygens_on_one_Si": 2, "O_O_bonds": 0}, "structure_from_the_learned_potentials": {"cell_angstrom": [10.5, 10.5, 30.0], "elements": "Si Si Si O Si O Si O O O O Si Si Si Si O O Si O Si Si O O Si O Si O O Si O O Si O Si O Si Si O Si Si Si O O O O O O O O Si O O O O Si O O O O O O O O O O O O O O O O O O Hf Hf O O O O O O O O O Hf O O O O O O O O Hf O O O Hf O Hf O O Hf O Hf Hf Hf O O O Hf O O Hf Hf O O Hf O O Hf Hf O O O Hf Hf O O Hf Hf O Hf O O O O Hf Hf O O Hf O O O C O O O O C O O C O O Dy O O O O C C Dy O O C", "tags": "10111100011101110101110110100110100001000111000001010100100100000101011121111211211122212221211122121122112222222211222211212111121121211212122111111111111111111111111", "positions_angstrom": [[2.95, 6.728, 11.454], [4.583, 10.281, 6.173], [5.654, 5.918, 11.107], [0.578, 1.836, 10.178], [10.255, 8.929, 11.94], [8.376, 3.976, 10.124], [7.96, 3.932, 8.558], [3.571, 0.845, 5.415], [2.392, 4.998, 7.677], [2.058, 2.16, 12.147], [5.794, 6.784, 9.742], [8.435, 6.582, 11.864], [2.43, 1.911, 5.932], [3.286, 1.176, 11.666], [4.508, 3.211, 10.391], [3.12, 0.763, 10.054], [4.439, 0.126, 7.776], [1.517, 3.017, 10.868], [9.932, 1.533, 7.431], [9.386, 3.98, 11.387], [9.784, 1.26, 11.0], [4.334, 6.074, 11.992], [4.771, 2.489, 8.953], [2.647, 9.069, 13.055], [5.601, 4.344, 10.669], [3.667, 1.329, 8.577], [3.001, 6.511, 9.844], [2.744, 3.464, 5.504], [8.448, 7.494, 6.73], [9.129, 7.895, 12.536], [3.252, 0.052, 12.816], [3.612, 7.319, 6.46], [1.733, 6.206, 12.328], [7.721, 10.218, 5.991], [0.664, 5.128, 5.811], [2.115, 6.365, 8.508], [6.062, 6.389, 8.198], [9.251, 2.463, 11.969], [2.249, 4.91, 6.052], [8.604, 1.15, 8.285], [9.87, 1.815, 5.827], [2.9, 3.636, 10.259], [0.069, 8.526, 10.394], [8.764, 6.678, 10.274], [9.361, 3.34, 5.49], [0.924, 1.578, 5.362], [7.606, 2.42, 8.1], [9.434, 7.773, 8.007], [8.337, 8.736, 5.689], [9.978, 7.339, 9.434], [4.711, 6.505, 7.338], [4.619, 2.118, 11.618], [7.852, 10.403, 7.604], [9.885, 10.492, 11.983], [9.651, 4.77, 6.233], [9.295, 4.494, 7.806], [0.619, 6.288, 9.081], [6.132, 10.405, 5.646], [3.072, 6.178, 5.404], [9.05, 5.18, 12.423], [4.128, 8.732, 5.874], [7.008, 7.414, 7.423], [8.808, 6.131, 5.899], [6.715, 4.896, 8.188], [2.352, 7.602, 7.469], [0.987, 8.847, 12.996], [8.712, 0.802, 5.248], [3.177, 8.322, 11.73], [2.51, 1.845, 7.559], [8.772, 0.805, 9.835], [6.856, 6.424, 12.065], [0.456, 4.204, 11.044], [8.681, 1.666, 24.679], [3.066, 6.945, 20.611], [8.345, 0.078, 20.61], [9.967, 6.864, 15.49], [7.241, 3.547, 18.457], [8.651, 3.417, 22.724], [8.5, 4.424, 16.755], [9.777, 3.444, 19.057], [0.996, 8.652, 24.752], [9.531, 8.592, 20.88], [9.404, 6.434, 18.723], [4.328, 6.825, 18.952], [4.805, 5.154, 23.209], [8.684, 8.658, 24.688], [8.648, 10.405, 22.732], [2.121, 5.131, 20.794], [5.925, 3.408, 22.912], [3.435, 1.659, 24.691], [8.654, 6.916, 22.723], [0.578, 4.138, 14.492], [0.681, 6.911, 22.923], [3.421, 3.469, 20.552], [6.773, 5.496, 17.543], [9.965, 1.705, 21.077], [3.436, 8.649, 24.679], [7.395, 6.907, 24.305], [7.295, 4.985, 20.707], [10.061, 5.162, 23.21], [2.502, 6.297, 16.179], [4.187, 1.612, 21.028], [7.389, 3.412, 24.305], [3.402, 6.888, 22.731], [8.554, 6.738, 20.586], [3.431, 10.273, 20.56], [10.061, 8.657, 23.222], [3.395, 10.411, 22.734], [3.396, 3.399, 22.725], [3.434, 5.145, 24.685], [10.062, 1.66, 23.217], [0.994, 1.66, 24.747], [0.992, 5.16, 24.743], [7.392, 10.409, 24.313], [5.661, 8.585, 19.008], [6.46, 0.255, 14.096], [0.673, 3.41, 22.926], [2.146, 10.406, 24.322], [6.246, 8.655, 24.736], [0.674, 10.407, 22.939], [8.431, 3.388, 20.592], [5.706, 5.281, 19.415], [6.24, 5.158, 24.734], [4.584, 5.248, 21.134], [8.682, 5.166, 24.676], [0.693, 5.042, 19.346], [8.679, 6.544, 16.804], [5.409, 8.44, 16.735], [9.649, 0.032, 19.037], [2.144, 6.902, 24.316], [0.669, 8.962, 19.38], [6.779, 9.958, 19.721], [4.804, 1.659, 23.214], [4.643, 8.616, 21.023], [6.242, 1.665, 24.738], [7.385, 1.789, 20.748], [2.064, 8.732, 20.922], [4.812, 8.653, 23.212], [0.316, 1.716, 19.292], [5.92, 10.409, 22.928], [3.938, 9.616, 18.689], [2.145, 3.406, 24.313], [5.927, 6.904, 22.914], [4.535, 3.791, 19.008], [7.7, 2.15, 14.603], [6.599, 8.016, 16.491], [2.986, 4.108, 16.235], [9.867, 5.165, 21.058], [3.51, 0.328, 16.114], [5.305, 1.521, 16.966], [2.311, 5.034, 16.626], [1.165, 9.0, 17.519], [0.402, 2.209, 15.764], [0.502, 3.173, 15.14], [6.786, 7.174, 19.875], [7.448, 8.232, 17.48], [3.033, 8.428, 16.818], [1.691, 0.313, 19.659], [2.85, 8.411, 14.512], [7.013, 7.349, 15.52], [1.258, 4.903, 17.402], [4.405, 0.94, 16.551], [7.518, 4.393, 17.576], [1.226, 6.68, 14.342], [1.779, 3.071, 19.467], [1.416, 6.99, 19.328], [7.084, 1.205, 14.341]]}, "structure_after_r2SCAN": {"cell_angstrom": [10.5, 10.5, 30.0], "elements": "Si Si Si O Si O Si O O O O Si Si Si Si O O Si O Si Si O O Si O Si O O Si O O Si O Si O Si Si O Si Si Si O O O O O O O O Si O O O O Si O O O O O O O O O O O O O O O O O O Hf Hf O O O O O O O O O Hf O O O O O O O O Hf O O O Hf O Hf O O Hf O Hf Hf Hf O O O Hf O O Hf Hf O O Hf O O Hf Hf O O O Hf Hf O O Hf Hf O Hf O O O O Hf Hf O O Hf O O O C O O O O C O O C O O Dy O O O O C C Dy O O C", "tags": "10111100011101110101110110100110100001000111000001010100100100000101011121111211211122212221211122121122112222222211222211212111121121211212122111111111111111111111111", "positions_angstrom": [[3.004, 6.787, 11.367], [4.583, 10.281, 6.173], [5.683, 5.958, 11.109], [0.57, 1.829, 10.209], [10.285, 8.943, 11.95], [8.369, 3.982, 10.126], [7.96, 3.932, 8.558], [3.571, 0.845, 5.415], [2.392, 4.998, 7.677], [2.082, 2.172, 12.153], [5.82, 6.811, 9.738], [8.47, 6.591, 11.874], [2.43, 1.911, 5.932], [3.317, 1.208, 11.652], [4.5, 3.241, 10.374], [3.125, 0.778, 10.051], [4.439, 0.126, 7.776], [1.513, 3.013, 10.876], [9.932, 1.533, 7.431], [9.371, 3.977, 11.396], [9.765, 1.254, 11.016], [4.368, 6.173, 11.993], [4.771, 2.489, 8.953], [2.716, 9.093, 12.94], [5.571, 4.391, 10.662], [3.667, 1.329, 8.577], [3.074, 6.479, 9.787], [2.744, 3.464, 5.504], [8.448, 7.494, 6.73], [9.162, 7.907, 12.527], [3.346, 0.071, 12.779], [3.612, 7.319, 6.46], [1.779, 6.257, 12.225], [7.721, 10.218, 5.991], [0.664, 5.128, 5.811], [2.115, 6.365, 8.508], [6.062, 6.389, 8.198], [9.22, 2.461, 11.976], [2.249, 4.91, 6.052], [8.604, 1.15, 8.285], [9.87, 1.815, 5.827], [2.886, 3.647, 10.254], [0.062, 8.558, 10.387], [8.791, 6.667, 10.282], [9.361, 3.34, 5.49], [0.924, 1.578, 5.362], [7.606, 2.42, 8.1], [9.434, 7.773, 8.007], [8.337, 8.736, 5.689], [9.981, 7.359, 9.441], [4.711, 6.505, 7.338], [4.632, 2.161, 11.602], [7.852, 10.403, 7.604], [9.87, 10.497, 12.005], [9.651, 4.77, 6.233], [9.295, 4.494, 7.806], [0.639, 6.312, 9.116], [6.132, 10.405, 5.646], [3.072, 6.178, 5.404], [9.045, 5.172, 12.437], [4.128, 8.732, 5.874], [7.008, 7.414, 7.423], [8.808, 6.131, 5.899], [6.715, 4.896, 8.188], [2.352, 7.602, 7.469], [1.073, 8.907, 12.932], [8.712, 0.802, 5.248], [3.189, 8.391, 11.566], [2.51, 1.845, 7.559], [8.775, 0.804, 9.833], [6.887, 6.441, 12.064], [0.448, 4.194, 11.07], [9.077, 1.953, 24.28], [3.481, 7.238, 20.213], [8.779, 0.381, 20.229], [10.364, 7.105, 15.229], [7.547, 3.922, 18.044], [9.047, 3.704, 22.325], [8.865, 4.778, 16.378], [10.144, 3.754, 18.655], [1.392, 8.939, 24.353], [9.934, 8.873, 20.508], [9.802, 6.805, 18.351], [4.726, 7.147, 18.52], [5.201, 5.441, 22.809], [9.08, 8.945, 24.289], [9.044, 10.692, 22.333], [2.513, 5.436, 20.427], [6.321, 3.694, 22.513], [3.831, 1.946, 24.291], [9.05, 7.203, 22.324], [0.716, 3.885, 14.684], [1.077, 7.198, 22.524], [3.801, 3.756, 20.159], [7.083, 5.838, 17.066], [10.352, 1.999, 20.648], [3.832, 8.936, 24.28], [7.791, 7.194, 23.906], [7.689, 5.265, 20.312], [10.457, 5.449, 22.811], [3.15, 6.295, 15.981], [4.565, 1.904, 20.623], [7.785, 3.699, 23.906], [3.798, 7.175, 22.331], [8.915, 7.034, 20.21], [3.797, 10.567, 20.163], [10.457, 8.944, 22.822], [3.791, 10.698, 22.335], [3.792, 3.686, 22.326], [3.83, 5.432, 24.286], [10.458, 1.947, 22.818], [1.39, 1.947, 24.348], [1.388, 5.447, 24.343], [7.788, 10.696, 23.914], [6.069, 8.896, 18.619], [7.377, 0.317, 14.162], [1.069, 3.697, 22.527], [2.542, 10.692, 23.923], [6.642, 8.942, 24.337], [1.07, 10.694, 22.54], [8.833, 3.659, 20.205], [6.103, 5.552, 19.005], [6.636, 5.445, 24.335], [4.988, 5.542, 20.722], [9.078, 5.453, 24.276], [1.089, 5.333, 19.001], [9.004, 6.901, 16.471], [5.771, 8.818, 16.307], [10.033, 0.294, 18.633], [2.54, 7.189, 23.916], [1.045, 9.245, 18.988], [7.177, 10.18, 19.48], [5.2, 1.946, 22.815], [5.018, 8.889, 20.629], [6.638, 1.952, 24.338], [7.771, 2.076, 20.292], [2.444, 9.002, 20.513], [5.208, 8.94, 22.813], [0.696, 2.006, 18.791], [6.316, 10.696, 22.529], [4.331, 9.91, 18.316], [2.541, 3.693, 23.914], [6.323, 7.191, 22.515], [4.851, 4.12, 18.583], [8.593, 2.118, 14.968], [6.969, 8.424, 16.092], [3.316, 4.061, 15.951], [10.263, 5.482, 20.66], [3.73, 0.463, 15.736], [5.592, 1.732, 16.304], [2.774, 5.071, 16.355], [1.568, 9.258, 17.147], [0.755, 2.281, 16.362], [0.756, 3.119, 15.553], [7.17, 7.431, 19.429], [7.794, 8.638, 17.109], [3.429, 8.466, 16.631], [2.054, 0.612, 19.278], [3.043, 8.361, 14.342], [7.424, 7.767, 15.133], [1.635, 5.068, 17.031], [4.659, 1.108, 16.032], [7.841, 4.746, 17.145], [1.638, 6.58, 14.299], [2.128, 3.362, 19.141], [1.889, 7.256, 18.859], [7.987, 1.22, 14.56]]}, "notes_on_the_results": {"known_limit": "Where our DFT code holds a lanthanide's 4f shell in the core, it uses pslibrary's PAW files with an added f projector. That projector was set by agreement with VASP, so a repeat in VASP isn't wholly independent. "}, "run_times": ["melt and quench of 2 cells with the learned potential PET-MAD, 64 runs (167 atoms): 2,157 to 5,094 s each on 4 vCPUs (AMD EPYC, Intel Xeon).", "r²SCAN relaxation in our DFT code, 122 runs (167 atoms): 182 to 1,385 s each on 16 vCPUs (AMD EPYC, Intel Xeon).", "HSE06 single point in our DFT code, 4 runs (167 atoms): 470 to 719 s each on 16 vCPUs (AMD EPYC).", "r²SCAN relaxation in our DFT code (167 atoms): 643 s on 16 vCPUs (AMD EPYC)."]}